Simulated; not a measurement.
{"title": "Selective deposition: MoO₂Cl₂ [dichlorodioxomolybdenum] on a layer of the inhibitor aniline on dried amorphous SiO₂, with strained, exposed Si and 1.4 free OH per nm²", "layer": {"each_molecule_binds_by": "aniline → C₆H₆N* + H*", "molecules_in_the_full_cell": 2, "molecules_per_nm2": 1.4, "note": "The layer is taken as given here, whether or not it would form and last at a process's temperature."}, "notation": "A star marks what is bound to the surface, and an inhibitor's group is written as its formula in square brackets.", "series": [{"series": "Selective deposition: MoO₂Cl₂ [dichlorodioxomolybdenum] on a layer of aniline on each surface", "what_changes": "the surface"}, {"series": "Selective deposition: each precursor on a layer of aniline on dried amorphous SiO₂, with strained, exposed Si and 1.4 free OH per nm²", "what_changes": "the precursor"}, {"series": "Selective deposition: MoO₂Cl₂ [dichlorodioxomolybdenum] on a layer of each inhibitor on dried amorphous SiO₂, with strained, exposed Si and 1.4 free OH per nm²", "what_changes": "the inhibitor"}], "method": {"slab": "The slab was cut from a glass that the learned potential PET-MAD-S 1.6 quenched from the melt, and that r²SCAN+rVV10 relaxed to zero stress. Its lower part is held, and the cut bonds there are capped with H or OH. That potential chose which silanols to condense, and annealed the top, and r²SCAN+rVV10 then chose among several forms. Learned potentials proposed the layer's packing. For this record DFT relaxed all but the 34 held atoms of the slab's 123 (Si₂₉C₁₂H₂₂N₂O₅₈), in a periodic cell of 12.05 by 12.04 Å at 91° (1.45 nm²) that is 27.5 Å high. Those atoms and that height are the full layer's.", "dft": "Plane-wave PAW DFT, with a cutoff of 540 eV (around which the plane waves fade out), the Γ point alone, Gaussian smearing of 0.01 eV and a dipole correction. Each gas is one molecule in a box, at the same cutoff. Structures were converged on r²SCAN+rVV10's own forces, to 0.05 eV/Å, or at worst 0.1, unless a doubt says otherwise, by our optimiser, in which a learned potential only chooses the next point. Each energy is then a single point with a search for lower electronic states, magnetic ones included. The values in HSE06-D3(BJ), optB88-vdW and rev-vdW-DF2 are such single points on r²SCAN+rVV10's structures, and not those methods' own minima or saddles.", "search": "The structures were proposed by the potential PET-MAD (PET-MAD-S 1.6, learned from r²SCAN without spin), with D3(BJ) added. For binding, the whole precursor was dropped on the layer from up to 32 starts, and the lowest were briefly annealed with the layer. A reaction's own start counts as bound too, unless the potential's way in to it has a hump that would hinder it. A lower start behind such a hump is noted, or listed as a reaction if it binds by over 1.8 eV. Each search's energies count from the lowest, in DFT, of a few forms of the layer alone, among them any lower one that it had itself made. These reactions were searched, unless a note says otherwise: up to three sorts with the face itself, at the roomiest places that the layer leaves, and the likeliest of a few sorts of attack on the inhibitor. For each, the precursor was lowered into the layer from up to 32 starts, held with its bonds half made, and annealed. The lowest structures were climbed to saddles, or scanned along those bonds. Where the top was low, the precursor was also drawn back out by stages, to look for a higher point on its way in. DFT then converged the best path's top and its products, but didn't follow the path between them. A saddle has a negative curvature in DFT along the reacting bonds, and may have soft unstable motions besides. Where none was reached, the top is a structure that springs held, without the springs' energy, which can lie above or below the true saddle. Where the way in has a top too, the values are for the one whose free energy at 500 K is estimated to be higher, and each rate takes whichever is higher by its own method and temperature. A second learned potential also annealed some of the best structures, and its structure is used where DFT found that clearly lower. A lower pose or path, or another reaction altogether, may exist.", "states": "All of these are r²SCAN+rVV10's, unless a key names another method. An atom's number is its place in the cell, and a bonded neighbour is any atom within about 1.3 times the sum of the covalent radii, which at a saddle can be a mere contact. Energies count from the surface before the step, with any arriving gas far away. A slab's gap and edges are those of the whole thin slab at its k-points, surface states and underside included, so they aren't the material's own. The dipole is the whole cell's, and is positive where its positive end is on top. The room above a site is the mean distance to the inhibitors' nearest heavy atom from points 1.5, 3 and 4.5 Å above it, each counted up to 6 Å. Positions are those of the precursor and the atoms that hold it, with the vacuum along +z.", "rates": "Rates are by transition-state theory, from each named method's energies on r²SCAN+rVV10's structures, with a value for each temperature. The spread is the range of the methods' logarithms. rev-vdW-DF2 and optB88-vdW are close kin, so their agreement shows little. Gases are ideal, with their translation, rigid rotation, symmetry number and spin. Calculated vibrations are r²SCAN+rVV10's harmonic ones, of the whole molecule and of the surface's light atoms that it engages. A small imaginary one counts as real, and any under 50 cm⁻¹ is raised to that. Estimated vibrations come from a rule of ours, which turns a gas's rigid motions into soft vibrations and is fitted to calculated ones, so their prefactors are only typical ones. On 919 calculated states, most of them outside that fit, it misses the free energy's thermal part by 12% on average (about 13-fold in a rate at 280 °C), and by far more with bulky ligands, so it's shifted to match a like calculated state where there is one. Every site is taken to cover 0.2 nm², to match the calculated one, to ignore its neighbours and to trap each molecule that strikes it while it's empty. Desorption follows from that by detailed balance. “At once” marks a constant over kT/h, about 10¹³ s⁻¹, where this theory fails and no spread is given. A reaction's rate is how fast an unreacted site is converted for good, if that were its only reaction. A product can fall back until its by-product leaves, or until a further step uses it up, which is assumed to take a second. Only the time that a site spends unreacted is counted, so a rate can exceed that step's. A reaction with no barrier, whose product lies below the bound molecule, is taken straight from the gas, with no wait as that molecule, so its rate is an upper limit. The rate includes the wait for a molecule, so it can't exceed the collisions, and methods that all reach that limit may still differ on the barrier. Tunnelling, other conformers and a weakly bound molecule's free gliding are left out, so the spread isn't the whole error. These are single steps on an ideal face, and not rates of growth."}, "known_errors": ["This method's transition states missed our check against measurements: r²SCAN+rVV10 put 18 of 19, mostly of small molecules on silicon and metals, lower against the gas than experiments do, and was off by 0.38 eV on average (76% of their mean size, or 3.7 decades in a rate at 250 °C), and rev-vdW-DF2 by 0.30 eV (59%). A second check judged r²SCAN+rVV10's mean errors by pass marks that we fixed beforehand. Its measurements are mostly of small molecules, and its desorptions mostly of weakly bound ones, near 200 K. The 55 free-energy barriers to desorption from metals were 22% off, mostly too high, which passes, but is no better than guessing one value for all (rev-vdW-DF2 was 30% off, mostly too low, and misses). Without Au and Ag r²SCAN+rVV10's error is 32%, which would miss. The 31 on bare oxides and graphite were 18% off, which passes (rev-vdW-DF2 was 29% off, and misses). The 20 prefactors of desorption were 1.5 decades off, mostly too high, which only just passes, but is no better than guessing one value for all. The 16 free-energy barriers to a first reaction on metals were 26% off, mostly too low, which misses (rev-vdW-DF2 was 26% off, mostly too low, and misses). The 14 free-energy barriers to a layer's decomposition on metals were 51% off, mostly too high, which misses, and is no better than guessing one value for all (rev-vdW-DF2 was 50% off, and misses). The worst was four times too high, in a perfect layer that left its fragments no free site, and 3 more layers gave no value. The 10 chances that a precursor reacts at a collision were 4.2 decades off, too high in 8, which misses, and is no better than guessing one value for all (rev-vdW-DF2 was 4.0 decades off, too high in 8, and misses). About half of those references are our estimates from the dose that saturates a face, whereas the calculation is for its best site. The 12 chances that H₂ or CH₄ reacts at a collision with a metal were 1.6 decades off, too high in 12, which passes (rev-vdW-DF2 was 1.0 decades off, too high in 10, and passes). The 43 full layers' densities were 27% off, which misses. On metals the outcome was right for 42 of 43 molecules that react on heating, and 18 of 27 that leave whole, which misses. Another 5 of its slowest cases hadn't ended. No rate was checked for a precursor of Mo, Ru or Hf, on a native oxide, or for any precursor on a layer.", "The layer is one packing in a small periodic cell, on an ideal slab, and a missing molecule repeats in every cell. A real layer has a range of gaps, and boundaries and dirt, and can spread aside to make room. A co-reactant can also change it, as by hydrolysing a silane's remaining ligands. So these numbers don't say whether a real film grows. No barrier in a layer has been checked against a measurement.", "Forty cases on layers were searched again, from another seed and with twice the effort. In r²SCAN+rVV10, 76 bound states moved by 0.06 eV on average (5% of the binding), and three were lower by 0.2 to 0.9 eV. 126 reactions' tops moved by 0.15 eV (13% of their mean distance from the gas's level): 12 were lower by 0.2 to 1.3 eV, and 14 higher by 0.2 to 1.0. So the fastest rate at 250 °C moved over a hundredfold on 17 of 75 faces. Both searches share their potentials and their rules for sites, and can miss the same path.", "Outside the rates, energies are electronic ones, extrapolated to no smearing, with no zero-point, thermal or entropy terms and no spin–orbit coupling. They hold for this slab and coverage, and the slab's size wasn't varied for this case.", "These are calculated steps on ideal slabs, and no forecast of whether or where a film grows, even where the methods agree. A rule that we built on such steps called 22 of 50 published cases of selective deposition rightly (44%), where always saying “no selectivity” gets 25.", "The dried SiO₂ slab isn't in its lowest form. The values here count from the slab as it was prepared, unless they say otherwise."], "doubts": ["This is one patch of 1.5 nm² of one glass, whose sites differ from each other and from other patches'. It has strained small rings, and hollows about 5 Å deep. Its two silanols are a vicinal pair, with no hydrogen bond. One top Si is strongly flattened, and may be unusually reactive."], "on_the_full_layer": {"the_layer_alone": {"room_above_the_roomiest_site_Å": 4.6, "gap_eV": {"r²SCAN+rVV10": 4.04, "HSE06-D3(BJ)": 4.71}, "band_edges_from_the_vacuum_eV": {"r²SCAN+rVV10": {"highest_filled": -5.55, "lowest_empty": -1.51}, "HSE06-D3(BJ)": {"highest_filled": -5.99, "lowest_empty": -1.28}}, "dipole_e_Å": -0.2}, "binding": {"value": {"quantity": "adsorption energy of the whole precursor, which is negative where it binds", "eV": {"r²SCAN+rVV10": -0.79, "HSE06-D3(BJ)": -0.82, "optB88-vdW": -0.78, "rev-vdW-DF2": -0.58}, "agreement": "The slab's 4 methods with dispersion agree on the sign, and span 0.24 eV, or 30% of r²SCAN+rVV10's value."}, "held_by": "bonding of its Mo to the face's O, hydrogen bonding of its O to the face's H and hydrogen bonding of its O to an inhibitor's H", "shortest_distances_Å": {"its O to an inhibitor's H": 2.27, "its O to the face's H": 1.84, "its Mo to the face's O": 2.33}, "height_of_its_Mo_above_the_undisturbed_layer's_highest_heavy_atom_Å": -0.3, "bader_charge_of_the_bound_molecule_e": -0.1}, "reactions": [{"sort": "a reaction in which the face's O–Si bond parts", "equation": "MoO₂Cl₂ → MoO₂Cl₂*, with new covalent bonds", "outcome": "DFT converged a saddle, which in the learned potential leads from the whole precursor to the products. On the way in between the inhibitors, the potential found no hump that lay above both its own top of the reaction and a level 1.1 eV under the gas.", "values": [{"quantity": "energy of the saddle, from the layer and the gas apart", "eV": {"r²SCAN+rVV10": -0.03, "HSE06-D3(BJ)": 0.02, "optB88-vdW": -0.13, "rev-vdW-DF2": 0.08}, "agreement": "The slab's 4 methods with dispersion disagree on the sign, and span 0.21 eV."}, {"quantity": "barrier, from the bound precursor to the saddle", "eV": {"r²SCAN+rVV10": 0.76, "HSE06-D3(BJ)": 0.84, "optB88-vdW": 0.65, "rev-vdW-DF2": 0.66}, "agreement": "The slab's 4 methods with dispersion span 0.19 eV, or 25% of r²SCAN+rVV10's value."}, {"quantity": "reaction energy with all the products on the surface, from the layer and the gas apart", "eV": {"r²SCAN+rVV10": -1.2, "HSE06-D3(BJ)": -1.21, "optB88-vdW": -1.23, "rev-vdW-DF2": -0.96}, "agreement": "The slab's 4 methods with dispersion agree on the sign, and span 0.27 eV, or 22% of r²SCAN+rVV10's value."}], "states": [{"state": "the reaction's top", "energy_eV": -0.03, "lengths_Å": {"O126–Si79": 1.76, "O80–Si79": 2.16, "Mo124–O80": 2.04}, "height_of_its_Mo_above_the_undisturbed_layer's_highest_heavy_atom_Å": -0.6, "bonded_neighbours_Å": {"Si79": "O94 1.62, O70 1.64, O68 1.67, O126 1.76, O80 2.16", "O80": "Si75 1.64, Si79 2.16, Mo124 2.04", "Mo124": "O125 1.66, O126 1.82, O80 2.04, Cl128 2.28, Cl127 2.29", "O126": "Si79 1.76, Mo124 1.82"}, "bader_charges_e": {"Si79": 3.32, "O80": -1.49, "Mo124": 2.56, "O126": -1.19}, "gap_eV": {"r²SCAN+rVV10": 0.44, "HSE06-D3(BJ)": 0.86}, "dipole_e_Å": -0.19}, {"state": "the products on the surface", "energy_eV": -1.2, "lengths_Å": {"O126–Si79": 1.64, "O80–Si79": 3.71, "Mo124–O80": 1.87}, "height_of_its_Mo_above_the_undisturbed_layer's_highest_heavy_atom_Å": -0.7, "bonded_neighbours_Å": {"Si79": "O94 1.60, O70 1.62, O68 1.63, O126 1.64", "O80": "Si75 1.62, Mo124 1.87", "Mo124": "O125 1.66, O126 1.86, O80 1.87, Cl127 2.32, Cl128 2.36", "O126": "Si79 1.64, Mo124 1.86"}, "bader_charges_e": {"Si79": 3.34, "O80": -1.34, "Mo124": 2.67, "O126": -1.32}, "gap_eV": {"r²SCAN+rVV10": 0.45, "HSE06-D3(BJ)": 1.11}, "dipole_e_Å": -0.54}], "positions_Å": {"the reaction's top": "O68 11.76 6.12 13.37; O70 9.84 5.24 14.65; Si75 13.20 8.43 14.38; Si79 11.38 5.73 14.95; O80 12.29 7.62 15.48; O94 12.48 4.59 15.24; Mo124 11.25 7.85 17.22; O125 12.32 7.65 18.47; O126 10.94 6.17 16.60; Cl127 11.51 10.07 16.70; Cl128 9.23 8.14 18.22"}}, {"sort": "an attack at the inhibitor's own N–H", "equation": "[C₆H₅N]H* + MoO₂Cl₂ → [C₆H₅N]MoO₂Cl* + HCl", "outcome": "DFT converged a saddle, which in the learned potential leads from the whole precursor to the products. On the way in between the inhibitors, the potential found no hump that lay above both its own top of the reaction and a level 1.1 eV under the gas.", "values": [{"quantity": "energy of the saddle, from the layer and the gas apart", "eV": {"r²SCAN+rVV10": 0.49, "HSE06-D3(BJ)": 0.44, "optB88-vdW": 0.39, "rev-vdW-DF2": 0.56}, "agreement": "The slab's 4 methods with dispersion agree on the sign, and span 0.17 eV, or 35% of r²SCAN+rVV10's value."}, {"quantity": "barrier, from the bound precursor to the saddle", "eV": {"r²SCAN+rVV10": 1.28, "HSE06-D3(BJ)": 1.25, "optB88-vdW": 1.18, "rev-vdW-DF2": 1.14}, "agreement": "The slab's 4 methods with dispersion span 0.14 eV, or 11% of r²SCAN+rVV10's value."}, {"quantity": "reaction energy with all the products on the surface, from the layer and the gas apart", "eV": {"r²SCAN+rVV10": -0.03, "HSE06-D3(BJ)": -0.11, "optB88-vdW": -0.11, "rev-vdW-DF2": 0.09}, "agreement": "The slab's 4 methods with dispersion disagree on the sign, and span 0.20 eV."}, {"quantity": "reaction energy with its last product in the gas, from the layer and the gas apart", "eV": {"r²SCAN+rVV10": 0.35, "HSE06-D3(BJ)": 0.26, "optB88-vdW": 0.29, "rev-vdW-DF2": 0.41}, "agreement": "The slab's 4 methods with dispersion agree on the sign, and span 0.15 eV, or 43% of r²SCAN+rVV10's value."}], "states": [{"state": "the reaction's top", "energy_eV": 0.49, "lengths_Å": {"H117–Cl127": 1.51, "Mo124–N110": 2.07, "N110–H117": 1.38, "Mo124–Cl127": 3.45}, "height_of_its_Mo_above_the_undisturbed_layer's_highest_heavy_atom_Å": -0.4, "bonded_neighbours_Å": {"N110": "C111 1.45, Si72 1.77, Mo124 2.07", "H117": "Cl127 1.51", "Mo124": "O126 1.67, O125 1.70, O70 2.53, N110 2.07, Cl128 2.25", "Cl127": "H117 1.51"}, "bader_charges_e": {"N110": -1.62, "H117": 0.43, "Mo124": 2.5, "Cl127": -0.58}, "gap_eV": {"r²SCAN+rVV10": 1.27, "HSE06-D3(BJ)": 1.99}, "dipole_e_Å": -0.58}, {"state": "the products on the surface", "energy_eV": -0.03, "lengths_Å": {"H117–Cl127": 1.31, "Mo124–N110": 1.96, "N110–H117": 3.58, "Mo124–Cl127": 4.79}, "height_of_its_Mo_above_the_undisturbed_layer's_highest_heavy_atom_Å": -0.3, "bonded_neighbours_Å": {"N110": "C111 1.42, Si72 1.72, Mo124 1.96", "H117": "Cl127 1.31", "Mo124": "O126 1.67, O125 1.72, N110 1.96, Cl128 2.26", "Cl127": "H117 1.31"}, "bader_charges_e": {"N110": -1.65, "H117": 0.38, "Mo124": 2.5, "Cl127": -0.39}, "gap_eV": {"r²SCAN+rVV10": 1.81, "HSE06-D3(BJ)": 2.54}, "dipole_e_Å": -0.59}, {"state": "the surface without what leaves", "energy_eV": 0.35, "lengths_Å": {"Mo124–N110": 1.95}, "height_of_its_Mo_above_the_undisturbed_layer's_highest_heavy_atom_Å": -0.3, "bonded_neighbours_Å": {"N110": "C111 1.42, Si72 1.73, Mo124 1.95", "Mo124": "O126 1.67, O125 1.73, N110 1.95, Cl128 2.27"}, "bader_charges_e": {"N110": -1.64, "Mo124": 2.5}, "gap_eV": {"r²SCAN+rVV10": 1.94, "HSE06-D3(BJ)": 2.66}, "dipole_e_Å": -0.56}]}], "rates": {"celsius": [250, 400, 550], "gas_pressure_Pa": 10, "log10_collisions_with_a_site_per_second": [4.2, 4.2, 4.1], "the_whole_molecule": {"vibrations": "estimated", "entropy_of_adsorption_J_per_mol_K_at_400_C_and_1_bar": -199, "desorption": {"log10_prefactor_per_second_at_400_C": 18.3, "arrhenius_activation_energy_eV_at_400_C": {"r²SCAN+rVV10": 0.71, "optB88-vdW": 0.71, "HSE06-D3(BJ)": 0.74}, "log10_rate_constant_per_second": {"r²SCAN+rVV10": [11.4, 13.0, "at once"], "rev-vdW-DF2": ["at once", "at once", "at once"], "optB88-vdW": [11.5, 13.0, "at once"], "HSE06-D3(BJ)": [11.2, 12.8, "at once"]}}, "log10_share_of_sites_taken_if_it_did_not_react": {"r²SCAN+rVV10": [-7.2, -8.8, -9.8], "rev-vdW-DF2": [-9.3, -10.4, -11.1], "optB88-vdW": [-7.3, -8.9, -9.8], "HSE06-D3(BJ)": [-6.9, -8.6, -9.7], "spread": [2.4, 1.8, 1.4]}}, "reactions": [{"equation": "MoO₂Cl₂ → MoO₂Cl₂*, with new covalent bonds", "note": "By r²SCAN+rVV10 at 250 °C its product mostly falls back, so its rate rests on the assumed further step, and would be higher if that is quicker.", "vibrations": "calculated and estimated", "over_its_transition_state_from_the_bound_molecule": {"log10_prefactor_per_second_at_400_C": 13.2, "arrhenius_activation_energy_eV_at_400_C": {"r²SCAN+rVV10": 0.81, "rev-vdW-DF2": 0.71, "optB88-vdW": 0.71, "HSE06-D3(BJ)": 0.9}, "log10_rate_constant_per_second": {"r²SCAN+rVV10": [5.4, 7.1, 8.2], "rev-vdW-DF2": [6.4, 7.9, 8.9], "optB88-vdW": [6.4, 7.9, 8.9], "HSE06-D3(BJ)": [4.6, 6.5, 7.7], "spread": [1.8, 1.4, 1.2]}}, "log10_reverse_rate_constant_per_second": {"r²SCAN+rVV10": [1.5, 4.1, 5.8], "rev-vdW-DF2": [2.6, 5.0, 6.5], "optB88-vdW": [2.1, 4.6, 6.2], "HSE06-D3(BJ)": [0.8, 3.6, 5.3], "spread": [1.8, 1.4, 1.2]}, "log10_rate_of_first_reaching_its_product_per_site_per_second": {"r²SCAN+rVV10": [-1.8, -1.7, -1.6], "rev-vdW-DF2": [-2.9, -2.5, -2.3], "optB88-vdW": [-0.8, -0.9, -1.0], "HSE06-D3(BJ)": [-2.3, -2.1, -1.9], "spread": [2.1, 1.6, 1.3]}, "log10_rate_per_site_per_second_if_it_were_the_only_reaction": {"r²SCAN+rVV10": [-3.3, -5.8, -7.3], "rev-vdW-DF2": [-5.5, -7.5, -8.7], "optB88-vdW": [-3.0, -5.5, -7.1], "HSE06-D3(BJ)": [-3.2, -5.7, -7.2], "spread": [2.5, 2.0, 1.6]}}, {"equation": "[C₆H₅N]H* + MoO₂Cl₂ → [C₆H₅N]MoO₂Cl* + HCl, where the inhibitor's group is in square brackets", "vibrations": "estimated", "over_its_transition_state_from_the_bound_molecule": {"log10_prefactor_per_second_at_400_C": 13.2, "arrhenius_activation_energy_eV_at_400_C": {"r²SCAN+rVV10": 1.28, "rev-vdW-DF2": 1.14, "optB88-vdW": 1.18, "HSE06-D3(BJ)": 1.26}, "log10_rate_constant_per_second": {"r²SCAN+rVV10": [0.9, 3.6, 5.4], "rev-vdW-DF2": [2.2, 4.7, 6.2], "optB88-vdW": [1.8, 4.4, 6.0], "HSE06-D3(BJ)": [1.1, 3.8, 5.5], "spread": [1.3, 1.1, 0.8]}}, "log10_reverse_rate_constant_per_second": {"r²SCAN+rVV10": [7.8, 9.0, 9.8], "rev-vdW-DF2": [8.2, 9.3, 10.0], "optB88-vdW": [7.9, 9.0, 9.8], "HSE06-D3(BJ)": [7.5, 8.8, 9.6], "spread": [0.7, 0.5, 0.4]}, "desorption_of_its_by_product": {"log10_rate_constant_per_second": {"r²SCAN+rVV10": ["at once", "at once", "at once"], "rev-vdW-DF2": ["at once", "at once", "at once"], "optB88-vdW": [13.0, "at once", "at once"], "HSE06-D3(BJ)": ["at once", "at once", "at once"]}}, "log10_chance_that_a_colliding_molecule_reacts_before_it_leaves": {"r²SCAN+rVV10": [-10.5, -9.4, -8.6], "rev-vdW-DF2": [-11.2, -9.9, -9.0], "optB88-vdW": [-9.6, -8.6, -8.0], "HSE06-D3(BJ)": [-10.0, -9.0, -8.2], "spread": [1.6, 1.3, 1.0]}, "log10_rate_per_site_per_second_if_it_were_the_only_reaction": {"r²SCAN+rVV10": [-6.3, -5.2, -4.4], "rev-vdW-DF2": [-7.0, -5.7, -4.9], "optB88-vdW": [-5.4, -4.5, -3.9], "HSE06-D3(BJ)": [-5.8, -4.8, -4.1], "spread": [1.6, 1.2, 1.0]}}]}}, "on_the_layer_with_one_molecule_missing": {"doubts": ["Some of these results are doubtful; see the notes after them."], "the_layer_alone": {"room_above_the_roomiest_site_Å": 6.0, "gap_eV": {"r²SCAN+rVV10": 3.67, "HSE06-D3(BJ)": 4.34}, "band_edges_from_the_vacuum_eV": {"r²SCAN+rVV10": {"highest_filled": -5.59, "lowest_empty": -1.91}, "HSE06-D3(BJ)": {"highest_filled": -6.03, "lowest_empty": -1.69}}, "dipole_e_Å": -0.37}, "binding": {"value": {"quantity": "adsorption energy of the whole precursor, which is negative where it binds", "eV": {"HSE06-D3(BJ)": -0.75, "optB88-vdW": -0.91, "rev-vdW-DF2": -0.72}}, "held_by": "bonding of its O to the face's Si and hydrogen bonding of its O to the face's H", "shortest_distances_Å": {"its O to the face's H": 1.85, "its O to the face's Si": 1.79}, "height_of_its_Mo_above_the_undisturbed_layer's_highest_heavy_atom_Å": 0.1, "bader_charge_of_the_bound_molecule_e": -0.31, "notes": ["HSE06-D3(BJ)'s values are less sure, since the program warned of the bound precursor (gap may close)."]}, "reactions": [{"sort": "a reaction in which the face's O–Si bond parts", "equation": "MoO₂Cl₂ → MoO₂Cl₂*, with new covalent bonds", "outcome": "DFT converged a saddle, which in the learned potential leads from the whole precursor to the products. On the way in between the inhibitors, the potential found no hump that lay above both its own top of the reaction and a level 1.1 eV under the gas.", "doubts": ["Some of these results are doubtful; see the notes after them."], "values": [{"quantity": "energy of the saddle, from the layer and the gas apart", "eV": {"r²SCAN+rVV10": -0.49, "HSE06-D3(BJ)": -0.62, "optB88-vdW": -0.59, "rev-vdW-DF2": -0.39}, "agreement": "The slab's 4 methods with dispersion agree on the sign, and span 0.23 eV, or 47% of r²SCAN+rVV10's value."}, {"quantity": "barrier, from the bound precursor to the saddle", "eV": {"r²SCAN+rVV10": 0.36, "HSE06-D3(BJ)": 0.14, "optB88-vdW": 0.32, "rev-vdW-DF2": 0.33}, "agreement": "The slab's 4 methods with dispersion span 0.22 eV, or 61% of r²SCAN+rVV10's value."}, {"quantity": "reaction energy with all the products on the surface, from the layer and the gas apart", "eV": {"r²SCAN+rVV10": -2.13, "HSE06-D3(BJ)": -2.22, "optB88-vdW": -1.98, "rev-vdW-DF2": -1.75}, "agreement": "The slab's 4 methods with dispersion agree on the sign, and span 0.47 eV, or 22% of r²SCAN+rVV10's value."}], "states": [{"state": "the reaction's top", "energy_eV": -0.49, "lengths_Å": {"O112–Si71": 2.59, "O66–Si71": 1.67, "Mo110–O66": 3.63}, "height_of_its_Mo_above_the_undisturbed_layer's_highest_heavy_atom_Å": 0.0, "bonded_neighbours_Å": {"O66": "Si57 1.65, Si71 1.67", "Si71": "O78 1.66, O65 1.66, O66 1.67, O90 1.74", "Mo110": "O111 1.67, O112 1.69, Cl113 2.24, Cl114 2.24", "O112": "Mo110 1.69"}, "bader_charges_e": {"O66": -1.65, "Si71": 3.31, "Mo110": 2.46, "O112": -0.8}, "gap_eV": {"r²SCAN+rVV10": 0.75, "HSE06-D3(BJ)": 1.45}, "dipole_e_Å": -0.11}, {"state": "the products on the surface", "energy_eV": -2.13, "lengths_Å": {"O112–Si71": 1.63, "O66–Si71": 3.3, "Mo110–O66": 1.88}, "height_of_its_Mo_above_the_undisturbed_layer's_highest_heavy_atom_Å": -0.8, "bonded_neighbours_Å": {"O66": "Si57 1.65, Mo110 1.88", "Si71": "O78 1.60, O112 1.63, O90 1.66, O65 1.66", "Mo110": "O111 1.65, O112 1.86, O66 1.88, Cl113 2.29, Cl114 2.38", "O112": "Si71 1.63, Mo110 1.86"}, "bader_charges_e": {"O66": -1.34, "Si71": 3.34, "Mo110": 2.64, "O112": -1.3}, "gap_eV": {"r²SCAN+rVV10": 0.26, "HSE06-D3(BJ)": 0.97}, "dipole_e_Å": -0.63}], "positions_Å": {"the reaction's top": "Si57 11.40 10.63 13.02; O65 10.02 13.49 13.40; O66 10.26 11.17 14.08; Si71 9.13 12.38 14.27; O78 8.41 13.57 15.18; O90 7.73 11.35 14.42; Mo110 12.32 12.54 16.74; O111 12.57 10.93 16.35; O112 10.77 12.92 16.19; Cl113 13.82 13.82 15.68; Cl114 12.42 12.81 18.96"}, "notes_on_the_results": {"doubts": ["Its saddle is so flat that the precursor's and the reacting atoms' vibrations show no unstable mode, so it may be only a shoulder."]}}, {"sort": "an attack at the inhibitor's own N–H", "equation": "[C₆H₅N]H* + MoO₂Cl₂ → [C₆H₅N]MoO₂Cl* + HCl", "outcome": "DFT converged a saddle, which in the learned potential leads from the whole precursor to the products. On the way in between the inhibitors, the potential found no hump that lay above both its own top of the reaction and a level 1.1 eV under the gas.", "values": [{"quantity": "energy of the saddle, from the layer and the gas apart", "eV": {"r²SCAN+rVV10": 0.51, "HSE06-D3(BJ)": 0.52, "optB88-vdW": 0.52, "rev-vdW-DF2": 0.64}, "agreement": "The slab's 4 methods with dispersion agree on the sign, and span 0.13 eV, or 25% of r²SCAN+rVV10's value."}, {"quantity": "barrier, from the bound precursor to the saddle", "eV": {"r²SCAN+rVV10": 1.37, "HSE06-D3(BJ)": 1.27, "optB88-vdW": 1.43, "rev-vdW-DF2": 1.36}, "agreement": "The slab's 4 methods with dispersion span 0.16 eV, or 12% of r²SCAN+rVV10's value."}, {"quantity": "reaction energy with all the products on the surface, from the layer and the gas apart", "eV": {"r²SCAN+rVV10": -0.07, "HSE06-D3(BJ)": -0.14, "optB88-vdW": -0.1, "rev-vdW-DF2": 0.06}, "agreement": "The slab's 4 methods with dispersion disagree on the sign, and span 0.20 eV, about a value near zero."}, {"quantity": "reaction energy with its last product in the gas, from the layer and the gas apart", "eV": {"r²SCAN+rVV10": 0.39, "HSE06-D3(BJ)": 0.32, "optB88-vdW": 0.37, "rev-vdW-DF2": 0.45}, "agreement": "The slab's 4 methods with dispersion agree on the sign, and span 0.13 eV, or 33% of r²SCAN+rVV10's value."}], "states": [{"state": "the reaction's top", "energy_eV": 0.51, "lengths_Å": {"H103–Cl113": 1.44, "Mo110–N96": 2.08, "N96–H103": 1.47, "Mo110–Cl113": 3.07}, "height_of_its_Mo_above_the_undisturbed_layer's_highest_heavy_atom_Å": 0.8, "bonded_neighbours_Å": {"N96": "C97 1.44, Si72 1.74, Mo110 2.08", "H103": "Cl113 1.44", "Mo110": "O112 1.67, O111 1.69, O70 2.51, N96 2.08, Cl114 2.29", "Cl113": "H103 1.44"}, "bader_charges_e": {"N96": -1.65, "H103": 0.41, "Mo110": 2.51, "Cl113": -0.53}, "gap_eV": {"r²SCAN+rVV10": 2.37, "HSE06-D3(BJ)": 3.08}, "dipole_e_Å": -0.73}, {"state": "the products on the surface", "energy_eV": -0.07, "lengths_Å": {"H103–Cl113": 1.3, "Mo110–N96": 1.96, "N96–H103": 3.71, "Mo110–Cl113": 5.23}, "height_of_its_Mo_above_the_undisturbed_layer's_highest_heavy_atom_Å": 0.6, "bonded_neighbours_Å": {"N96": "C97 1.42, Si72 1.72, Mo110 1.96", "H103": "Cl113 1.30", "Mo110": "O112 1.69, O111 1.71, N96 1.96, Cl114 2.26", "Cl113": "H103 1.30"}, "bader_charges_e": {"N96": -1.64, "H103": 0.37, "Mo110": 2.51, "Cl113": -0.38}, "gap_eV": {"r²SCAN+rVV10": 2.78, "HSE06-D3(BJ)": 3.45}, "dipole_e_Å": -0.81}, {"state": "the surface without what leaves", "energy_eV": 0.39, "lengths_Å": {"Mo110–N96": 1.95}, "height_of_its_Mo_above_the_undisturbed_layer's_highest_heavy_atom_Å": 0.7, "bonded_neighbours_Å": {"N96": "C97 1.42, Si72 1.72, Mo110 1.95", "Mo110": "O112 1.67, O111 1.72, N96 1.95, Cl114 2.27"}, "bader_charges_e": {"N96": -1.64, "Mo110": 2.49}, "gap_eV": {"r²SCAN+rVV10": 2.6, "HSE06-D3(BJ)": 3.28}, "dipole_e_Å": -0.73}]}, {"sort": "the reaction of a pose as DFT relaxed it", "equation": "MoO₂Cl₂ → its products* (Mo–Cl parted)", "outcome": "A pose that the learned potential had reached from the gas, with springs keeping the precursor whole, reacted as DFT relaxed it. No barrier before that pose was searched for.", "values": [{"quantity": "reaction energy with all the products on the surface, from the layer and the gas apart", "eV": {"r²SCAN+rVV10": -1.2, "HSE06-D3(BJ)": -1.12, "optB88-vdW": -1.05, "rev-vdW-DF2": -0.89}, "agreement": "The slab's 4 methods with dispersion agree on the sign, and span 0.31 eV, or 26% of r²SCAN+rVV10's value."}], "notes": ["HSE06-D3(BJ)'s values are less sure, since the program warned of the products on the surface (dispersion reference change)."], "states": [{"state": "the products on the surface", "energy_eV": -1.2, "height_of_its_Mo_above_the_undisturbed_layer's_highest_heavy_atom_Å": -1.4, "bonded_neighbours_Å": {"Mo110": "O111 1.68, O112 1.69, O78 2.10, O65 2.29, Cl114 2.26, Cl113 2.76"}, "bader_charges_e": {"Mo110": 2.58}, "gap_eV": {"r²SCAN+rVV10": 1.06, "HSE06-D3(BJ)": 1.84}, "dipole_e_Å": -0.58}]}], "rates": {"celsius": [250, 400, 550], "gas_pressure_Pa": 10, "log10_collisions_with_a_site_per_second": [4.2, 4.2, 4.1], "the_whole_molecule": {"vibrations": "estimated", "entropy_of_adsorption_J_per_mol_K_at_400_C_and_1_bar": -179, "desorption": {"log10_prefactor_per_second_at_400_C": 17.3, "arrhenius_activation_energy_eV_at_400_C": {"r²SCAN+rVV10": 0.71, "rev-vdW-DF2": 0.57, "optB88-vdW": 0.76, "HSE06-D3(BJ)": 0.61}, "log10_rate_constant_per_second": {"rev-vdW-DF2": [11.7, 13.0, "at once"], "optB88-vdW": [9.9, 11.6, 12.6], "HSE06-D3(BJ)": [11.4, 12.7, "at once"]}}, "log10_share_of_sites_taken_if_it_did_not_react": {"r²SCAN+rVV10": [-6.2, -7.8, -8.8], "rev-vdW-DF2": [-7.5, -8.9, -9.7], "optB88-vdW": [-5.7, -7.4, -8.5], "HSE06-D3(BJ)": [-7.2, -8.6, -9.4], "spread": [1.8, 1.5, 1.2]}}, "reactions": [{"equation": "MoO₂Cl₂ → MoO₂Cl₂*, with new covalent bonds", "note": "By r²SCAN+rVV10 at 400 °C its product mostly falls back, so its rate rests on the assumed further step, and would be higher if that is quicker.", "vibrations": "estimated", "over_its_transition_state_from_the_bound_molecule": {"log10_prefactor_per_second_at_400_C": 13.2, "arrhenius_activation_energy_eV_at_400_C": {"r²SCAN+rVV10": 0.42, "rev-vdW-DF2": 0.39, "optB88-vdW": 0.38, "HSE06-D3(BJ)": 0.19}, "log10_rate_constant_per_second": {"r²SCAN+rVV10": [9.2, 10.1, 10.7], "rev-vdW-DF2": [9.5, 10.3, 10.8], "optB88-vdW": [9.6, 10.9], "HSE06-D3(BJ)": [11.4, 11.8]}}, "log10_reverse_rate_constant_per_second": {"r²SCAN+rVV10": [-3.1, 0.5, 2.9], "rev-vdW-DF2": [-0.5, 2.5, 4.5], "optB88-vdW": [-0.7, 2.4, 4.4], "HSE06-D3(BJ)": [-2.8, 0.8, 3.1], "spread": [2.6, 2.0, 1.6]}, "log10_rate_of_first_reaching_its_product_per_site_per_second": {"r²SCAN+rVV10": [3.0, 2.3, 1.9], "rev-vdW-DF2": [2.0, 1.5, 1.2], "optB88-vdW": [3.7, 3.0, 2.4], "HSE06-D3(BJ)": [3.9, 3.1, 2.6], "spread": [1.9, 1.6, 1.4]}, "log10_rate_per_site_per_second_if_it_were_the_only_reaction": {"r²SCAN+rVV10": [3.0, 1.6, -1.0], "rev-vdW-DF2": [1.8, -1.1, -3.3], "optB88-vdW": [3.7, 0.6, -1.9], "HSE06-D3(BJ)": [3.9, 2.3, -0.5], "spread": [2.1, 3.4, 2.8]}}, {"equation": "[C₆H₅N]H* + MoO₂Cl₂ → [C₆H₅N]MoO₂Cl* + HCl, where the inhibitor's group is in square brackets", "vibrations": "estimated", "over_its_transition_state_from_the_bound_molecule": {"log10_prefactor_per_second_at_400_C": 13.2, "log10_rate_constant_per_second": {"r²SCAN+rVV10": [0.0, 3.0, 4.8], "rev-vdW-DF2": [0.1, 3.0, 4.9], "optB88-vdW": [-0.6, 2.5, 4.5], "HSE06-D3(BJ)": [1.0, 3.7, 5.4], "spread": [1.6, 1.2, 0.9]}}, "log10_rate_per_site_per_second_if_it_were_the_only_reaction": {"r²SCAN+rVV10": [-6.2, -4.9, -4.0], "rev-vdW-DF2": [-7.4, -5.8, -4.8], "optB88-vdW": [-6.2, -4.9, -4.0], "HSE06-D3(BJ)": [-6.2, -4.9, -4.0], "spread": [1.2, 0.9, 0.8]}}, {"equation": "MoO₂Cl₂ → its products* (Mo–Cl parted)", "note": "No barrier was found on the path to its product. By r²SCAN+rVV10 at 250 °C its product mostly falls back, so its rate rests on the assumed further step, and would be higher if that is quicker.", "vibrations": "estimated", "log10_rate_per_site_per_second_if_it_were_the_only_reaction": {"r²SCAN+rVV10": [-2.9, -5.2, -6.7], "rev-vdW-DF2": [-5.9, -7.6, -8.6], "optB88-vdW": [-4.4, -6.4, -7.7], "HSE06-D3(BJ)": [-3.6, -5.8, -7.2], "spread": [3.0, 2.4, 1.9]}}]}, "notes_on_the_results": {"doubts": ["D3's coefficients for Mo switch near these structures, by a step of about 0.10 eV for each such atom, so HSE06-D3(BJ)'s values are less sure."]}}, "run_times": ["annealing of the layer with the learned potential PET-MAD and D3(BJ), 2 runs (109 to 123 atoms): 240 to 829 s each on 16 vCPUs (AMD EPYC, Intel Xeon).", "search for the precursor's poses on the layer with the learned potential PET-MAD and D3(BJ), 2 runs (114 to 128 atoms): 865 to 932 s each on 16 vCPUs (AMD EPYC).", "search for the precursor's reaction in the layer with the learned potential PET-MAD and D3(BJ), 4 runs (114 to 128 atoms): 1,431 to 2,661 s each on 16 vCPUs (AMD EPYC, Intel Xeon).", "r²SCAN+rVV10 relaxation of a molecule in the DFT code, with the learned potential PET-MAD choosing the steps, 2 runs (2 to 5 atoms): 15 to 22 s each on 8 vCPUs (AMD EPYC).", "r²SCAN+rVV10 single point of a molecule in the DFT code, with a search for lower electronic states, 2 runs (2 to 5 atoms): 16 to 33 s each on 8 vCPUs (AMD EPYC).", "r²SCAN+rVV10 relaxation, with the learned potential PET-MAD choosing the steps, 24 runs (109 to 128 atoms): 19 to 749 s each on 16 vCPUs (AMD EPYC, Intel Xeon).", "anneals by molecular dynamics, and relaxations with a learned potential, and not DFT, 8 runs (114 to 128 atoms): 40 to 147 s each on one shared H100.", "r²SCAN+rVV10 single point, with a search for lower electronic states, 16 runs (109 to 128 atoms): 83 to 532 s each on 16 vCPUs (AMD EPYC, Intel Xeon).", "r²SCAN+rVV10 search for a saddle in the DFT code, with the learned potential PET-MAD choosing the steps, 6 runs (114 to 128 atoms): 66 to 219 s each on 16 vCPUs (AMD EPYC, Intel Xeon).", "rev-vdW-DF2 single point, with a search for lower electronic states, 2 runs (109 to 123 atoms): 109 to 117 s each on 16 vCPUs (Intel Xeon).", "optB88-vdW single point, with a search for lower electronic states, 2 runs (109 to 123 atoms): 45 to 114 s each on 16 vCPUs (AMD EPYC, Intel Xeon).", "HSE06-D3(BJ) single point, with a search for lower electronic states, 2 runs (109 to 123 atoms): 195 to 265 s each on 16 vCPUs (AMD EPYC, Intel Xeon).", "rev-vdW-DF2 single point of a molecule in the DFT code, with a search for lower electronic states, 2 runs (2 to 5 atoms): 15 to 16 s each on 8 vCPUs (AMD EPYC).", "optB88-vdW single point of a molecule in the DFT code, with a search for lower electronic states, 2 runs (2 to 5 atoms): 11 to 15 s each on 8 vCPUs (AMD EPYC).", "HSE06-D3(BJ) single point of a molecule in the DFT code, with a search for lower electronic states, 2 runs (2 to 5 atoms): 14 to 23 s each on 8 vCPUs (AMD EPYC).", "rev-vdW-DF2 single points on 6 structures in the DFT code, with a search for lower electronic states (128 atoms): 417 s on 16 vCPUs (Intel Xeon).", "optB88-vdW single points on 6 structures in the DFT code, with a search for lower electronic states (128 atoms): 679 s on 16 vCPUs (Intel Xeon).", "HSE06-D3(BJ) single points on 6 structures in the DFT code, with a search for lower electronic states (128 atoms): 1,416 s on 16 vCPUs (AMD EPYC).", "r²SCAN+rVV10 force constants by finite differences in the DFT code, 3 runs (114 to 128 atoms): 272 to 715 s each on 16 vCPUs (AMD EPYC).", "r²SCAN+rVV10 force constants by finite differences in the DFT code (5 atoms): 143 s on 8 vCPUs (AMD EPYC).", "rev-vdW-DF2 single points on 7 structures in the DFT code, with a search for lower electronic states (114 atoms): 963 s on 16 vCPUs (Intel Xeon).", "optB88-vdW single points on 7 structures in the DFT code, with a search for lower electronic states (114 atoms): 902 s on 16 vCPUs (Intel Xeon).", "HSE06-D3(BJ) single points on 7 structures in the DFT code, with a search for lower electronic states (114 atoms): 3,343 s on 16 vCPUs (Intel Xeon)."]}